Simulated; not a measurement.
{"material": "Ba₀.₅Pb₀.₅SnO₃/LaGa₀.₂₅Y₀.₇₅O₃ on Ba₀.₅Pb₀.₅SnO₃(001)", "family": "junctions of perovskite oxides", "design": {"substrate": "Ba0.5Pb0.5SnO3", "face": "001", "first": "Ba0.5Pb0.5SnO3", "second": "LaGa0.25Y0.75O3"}, "junction": "Ba₀.₅Pb₀.₅SnO₃/LaGa₀.₂₅Y₀.₇₅O₃ on Ba₀.₅Pb₀.₅SnO₃(001)", "structure": "perovskite", "substrate": "Ba₀.₅Pb₀.₅SnO₃", "face": "(001)", "method": {"program": "dft", "version": "0.2.0 for most permittivities and relaxations of superlattices", "settings": "PAW at 520 eV. Each layer is relaxed in r²SCAN as a strained bulk crystal. Its band edges are those of a dielectric-dependent hybrid, which is PBE0 with its share of exact exchange set once to the inverse of the layer's electronic permittivity in r²SCAN. r²SCAN adds the shifts from a finer k-mesh and from spin–orbit coupling. The potentials at the atoms of an r²SCAN superlattice line up the two layers, whose middles are held while the interfaces relax, and the barriers are the mean of its two interfaces'."}, "check_against_measurements": {"summary": "The barrier for holes was compared with five measured junctions (Schafranek et al., 2011; Treske et al., 2015; Baniecki et al., 2017; Kim et al., 2019; Hoffmann et al., 2026), which are too few for a verdict. Two of the five are photoemission values that their authors think 0.3 and 0.4 eV too small, and two more junctions were left out since laboratories disagree. Its mean error was 0.58 eV in a value, more than the measured values' mean size of 0.34 eV, and 0.43 eV in a change between two junctions, which beats predicting no change (0.73 eV) only through one of the five. Two barriers calculated as 1.1 eV were measured as 0.16 and 0.30 eV, and one calculated as −0.54 eV as 0.15 eV. HSE06, which hadn't been chosen beforehand, did better on the same five, with 0.37 eV in a value and 0.16 eV in a change. The barrier for electrons did worse than predicting no change, with a mean error of 1.2 eV on six junctions, whose values were derived from valence offsets and gaps, or from tunnelling fits that their authors call underestimates (Kim et al., 2017 and 2019; Cho et al., 2021). Alloys and the gaps are unchecked.", "properties": {"barrier for holes": {"bar": "missed, with too few cases, an error in a change of 0.43 eV, against a bar of 0.35 and 0.73 for predicting no change, and an error in a value of 0.58 eV, against a bar of 0.17", "least_change_taken_as_resolved": "0.75 eV"}}, "failed": {"barrier for electrons": "an error in a change of 0.83 eV, against a bar of 0.13 and 0.27 for predicting no change"}}, "warnings": "An alloy is one small ordered cell, the interfaces are undoped, and the atoms don't vibrate. Whether a layer could be grown, or would relax its strain, separate or take another structure, is untested. Each bulk layer keeps a centre of inversion, so a ferroelectric is calculated unpolarised. The superlattice's free planes can polarise. In five junctions with a titanate, barring their moves in the plane changed the r²SCAN line-up by up to 0.05 eV. Relaxed in the DFT code's r²SCAN, eleven alloys' lattice constants lay from 0.1% below to 0.8% above the interpolated ones, so an alloy's strains can be out by that much. Two B cations in equal amounts are in rock-salt order, whose gap may be far from a random alloy's. The layers share an AO plane at one interface and a BO₂ plane at the other, and the barriers are the mean of the two. Those planes leave no charge even where the cations' valences differ, so any electron gas is left out.", "definitions": "The barrier for electrons is the second layer's conduction edge less the first's, and that for holes is the first's valence edge less the second's. Of the four methods, the last is the result, and the only one that the check against measurements speaks of. The substrate only sets the lattice in the plane. Strain is positive under tension, against a lattice that in an alloy is interpolated linearly between calculated ones.", "barriers_from_the_first_layer_into_the_second_eV": {"r²SCAN": {"electrons": 2.988, "holes": -0.162}, "HSE06": {"electrons": 3.201, "holes": -0.062}, "dielectric-dependent hybrid": {"electrons": 3.285, "holes": 0.067}, "that hybrid with spin–orbit coupling": {"electrons": 3.302, "holes": 0.053}}, "calculated_alignment": "between straddling and staggered, as one barrier is under 0.1 eV", "layers": [{"material": "Ba₀.₅Pb₀.₅SnO₃", "is_an_ordered_model_of_an_alloy": true, "strains_along_the_cell_vectors_in_the_plane_percent": [0.0, 0.0], "principal_strains_in_the_plane_percent": [0.0, 0.0], "strain_along_the_growth_percent": 0.37, "mean_bonds_A": {"Sn–O": 2.064}, "mean_B_O_B_angles_degrees": {"in the plane": 169.9, "across the plane": 165.9}, "electronic_permittivity_r2scan": 4.87, "share_of_exact_exchange": 0.205, "orbitals_of_the_edges_r2scan": {"valence": {"O 2p": 0.836, "Pb 6s": 0.15, "Pb 6p": 0.006}, "conduction": {"O 2s": 0.172, "O 2p": 0.174, "Sn 5s": 0.612, "Ba 6s": 0.011, "Pb 6s": 0.027}}, "gap_eV": {"r²SCAN": 1.965, "HSE06": 2.696, "dielectric-dependent hybrid": 3.028, "that hybrid with spin–orbit coupling": 3.025}, "structure_before_relaxing_A": {"symbols": ["O", "O", "O", "O", "O", "O", "O", "O", "O", "O", "O", "O", "Sn", "Sn", "Sn", "Sn", "Ba", "Pb", "Ba", "Pb"], "cell": [[5.801, 0.0, 0.0], [0.0, 5.801, 0.0], [0.0, 0.0, 8.203]], "positions": [[1.305225, 1.595275, -0.205096], [4.205725, 1.305225, 0.205096], [1.595275, 4.495775, -0.205096], [4.495775, 4.205725, 0.205096], [0.29002, 0.0, 2.05075], [2.61048, 2.9005, 2.05075], [1.305225, 1.595275, 4.306596], [4.205725, 1.305225, 3.896404], [1.595275, 4.495775, 4.306596], [4.495775, 4.205725, 3.896404], [-0.29002, 0.0, 6.15225], [3.19052, 2.9005, 6.15225], [0.0, 0.0, 0.0], [2.9005, 2.9005, 0.0], [0.0, 0.0, 4.1015], [2.9005, 2.9005, 4.1015], [2.9005, 0.0, 2.05075], [0.0, 2.9005, 2.05075], [2.9005, 0.0, 6.15225], [0.0, 2.9005, 6.15225]]}, "structure_after_relaxing_A": {"symbols": ["O", "O", "O", "O", "O", "O", "O", "O", "O", "O", "O", "O", "Sn", "Sn", "Sn", "Sn", "Ba", "Pb", "Ba", "Pb"], "cell": [[5.801, 0.0, 0.0], [0.0, 5.801, 0.0], [0.0, 0.0, 8.233284]], "positions": [[1.346088, 1.554399, 8.070616], [4.250444, 1.349955, 0.000765], [1.550556, 4.451045, 8.232518], [4.454912, 4.246601, 0.162667], [0.1122, 0.228698, 2.058321], [2.671036, 2.789172, 2.058321], [1.346088, 1.554399, 4.279309], [4.250444, 1.349955, 4.115876], [1.550556, 4.451045, 4.117407], [4.454912, 4.246601, 3.953974], [5.6888, -0.228698, 6.174963], [3.129964, 3.011828, 6.174963], [-0.0, 0.0, -0.0], [2.9005, 2.9005, -0.0], [-0.0, 0.0, 4.116642], [2.9005, 2.9005, 4.116642], [2.932734, -0.032411, 2.058321], [0.134153, 2.765682, 2.058321], [2.868266, 0.032411, 6.174963], [-0.134153, 3.035318, 6.174963]]}}, {"material": "LaGa₀.₂₅Y₀.₇₅O₃", "is_an_ordered_model_of_an_alloy": true, "strains_along_the_cell_vectors_in_the_plane_percent": [-1.29, -1.29], "principal_strains_in_the_plane_percent": [-1.29, -1.29], "strain_along_the_growth_percent": 2.56, "mean_bonds_A": {"Ga–O": 2.054, "Y–O": 2.239}, "mean_B_O_B_angles_degrees": {"in the plane": 143.3, "across the plane": 142.6}, "electronic_permittivity_r2scan": 4.35, "share_of_exact_exchange": 0.23, "orbitals_of_the_edges_r2scan": {"valence": {"O 2p": 0.937, "Y 4p": 0.01, "La 5p": 0.019, "La 5d": 0.014, "La 4f": 0.011}, "conduction": {"O 2s": 0.125, "O 2p": 0.067, "Ga 4s": 0.121, "Y 4s": 0.009, "Y 5s": 0.061, "Y 4d": 0.132, "La 5s": 0.014, "La 6s": 0.158, "La 5d": 0.097, "La 4f": 0.214}}, "gap_eV": {"r²SCAN": 4.79, "HSE06": 5.835, "dielectric-dependent hybrid": 6.38, "that hybrid with spin–orbit coupling": 6.381}, "structure_before_relaxing_A": {"symbols": ["O", "O", "O", "O", "O", "O", "O", "O", "O", "O", "O", "O", "Ga", "Y", "Y", "Y", "La", "La", "La", "La"], "cell": [[5.801, 0.0, 0.0], [0.0, 5.801, 0.0], [0.0, 0.0, 8.377168]], "positions": [[1.305225, 1.595275, -0.209412], [4.205725, 1.305225, 0.209412], [1.595275, 4.495775, -0.209412], [4.495775, 4.205725, 0.209412], [0.290073, 0.0, 2.094292], [2.610427, 2.9005, 2.094292], [1.305225, 1.595275, 4.397996], [4.205725, 1.305225, 3.979172], [1.595275, 4.495775, 4.397996], [4.495775, 4.205725, 3.979172], [-0.290073, 0.0, 6.282876], [3.190573, 2.9005, 6.282876], [0.0, 0.0, 0.0], [2.9005, 2.9005, 0.0], [0.0, 0.0, 4.188584], [2.9005, 2.9005, 4.188584], [2.9005, 0.0, 2.094292], [0.0, 2.9005, 2.094292], [2.9005, 0.0, 6.282876], [0.0, 2.9005, 6.282876]]}, "structure_after_relaxing_A": {"symbols": ["O", "O", "O", "O", "O", "O", "O", "O", "O", "O", "O", "O", "Ga", "Y", "Y", "Y", "La", "La", "La", "La"], "cell": [[5.801, 0.0, 0.0], [0.0, 5.801, 0.0], [0.082916, -0.07576, 8.524986]], "positions": [[1.1928, 1.546889, 8.085728], [4.22166, 1.133456, 0.450293], [1.662256, 4.591784, 8.074693], [4.691116, 4.17835, 0.439257], [0.694164, 0.22877, 2.024219], [2.245792, 3.143702, 2.118673], [1.178985, 1.721663, 4.92883], [4.074058, 1.097491, 3.589142], [1.809858, 4.627749, 4.935844], [4.704931, 4.003577, 3.596156], [5.189752, -0.304531, 6.500767], [3.638124, 2.581538, 6.406313], [0.0, 0.0, -0.0], [2.9005, 2.9005, -0.0], [0.041458, -0.03788, 4.262493], [2.941958, 2.86262, 4.262493], [3.031399, -0.253932, 2.028643], [-0.053084, 2.603887, 2.005223], [2.852517, 0.178172, 6.496342], [0.136, 3.121352, 6.519762]]}}], "superlattice": {"thicknesses_A": {"Ba₀.₅Pb₀.₅SnO₃": 22.6, "LaGa₀.₂₅Y₀.₇₅O₃": 27.7}, "atoms_held": [1, 3, 6, 8, 11, 14, 17, 20, 23, 26, 29, 31, 34, 36, 39, 42, 45, 48, 51, 53, 56, 59, 63, 66, 70, 73, 76, 79, 82, 85, 89, 92, 95, 98, 102, 105, 108, 111, 115, 118], "structure_before_relaxing_A": {"symbols": ["O", "O", "O", "O", "O", "O", "O", "O", "O", "O", "O", "O", "O", "O", "O", "O", "O", "O", "O", "O", "O", "O", "O", "O", "O", "O", "O", "O", "O", "O", "O", "O", "O", "Sn", "Sn", "Sn", "Sn", "Sn", "Sn", "Sn", "Sn", "Sn", "Sn", "Sn", "Ba", "Ba", "Ba", "Pb", "Pb", "Pb", "Ba", "Ba", "Pb", "Pb", "Pb", "O", "O", "O", "O", "O", "O", "O", "O", "O", "O", "O", "O", "O", "O", "O", "O", "O", "O", "O", "O", "O", "O", "O", "O", "O", "O", "O", "O", "O", "O", "O", "O", "O", "O", "O", "O", "O", "O", "O", "Ga", "Ga", "Ga", "Y", "Y", "Y", "Y", "Y", "Y", "Y", "Y", "Y", "Y", "La", "La", "La", "La", "La", "La", "La", "La", "La", "La", "La", "La", "La"], "cell": [[5.801, 0.0, 0.0], [0.0, 5.801, 0.0], [0.269477, -0.24622, 50.347736]], "positions": [[1.615565, 1.308179, 50.185068], [1.346088, 1.554399, 8.070616], [1.346088, 1.554399, 16.3039], [4.250444, 1.349955, 8.234049], [4.250444, 1.349955, 16.467333], [1.820033, 4.204825, 50.34697], [1.550556, 4.451045, 8.232518], [1.550556, 4.451045, 16.465802], [4.454912, 4.246601, 8.395951], [4.454912, 4.246601, 16.629235], [0.1122, 0.228698, 2.058321], [0.1122, 0.228698, 10.291605], [0.1122, 0.228698, 18.524889], [2.671036, 2.789172, 2.058321], [2.671036, 2.789172, 10.291605], [2.671036, 2.789172, 18.524889], [1.346088, 1.554399, 4.279309], [1.346088, 1.554399, 12.512593], [1.346088, 1.554399, 20.745877], [4.250444, 1.349955, 4.115876], [4.250444, 1.349955, 12.34916], [4.250444, 1.349955, 20.582444], [1.550556, 4.451045, 4.117407], [1.550556, 4.451045, 12.350691], [1.550556, 4.451045, 20.583975], [4.454912, 4.246601, 3.953974], [4.454912, 4.246601, 12.187258], [4.454912, 4.246601, 20.420542], [5.6888, 5.572302, 6.174963], [5.6888, 5.572302, 14.408247], [3.129964, 3.011828, 6.174963], [3.129964, 3.011828, 14.408247], [3.129964, 3.011828, 22.641531], [-0.0, -0.0, 0.0], [5.801, -0.0, 8.233284], [5.801, -0.0, 16.466568], [2.9005, 2.9005, 8.233284], [2.9005, 2.9005, 16.466568], [5.801, -0.0, 4.116642], [5.801, -0.0, 12.349926], [5.801, -0.0, 20.58321], [2.9005, 2.9005, 4.116642], [2.9005, 2.9005, 12.349926], [2.9005, 2.9005, 20.58321], [2.932734, 5.768589, 2.058321], [2.932734, -0.032411, 10.291605], [2.932734, -0.032411, 18.524889], [0.134153, 2.765682, 2.058321], [0.134153, 2.765682, 10.291605], [0.134153, 2.765682, 18.524889], [2.868266, 0.032411, 6.174963], [2.868266, 0.032411, 14.408247], [5.666847, 3.035318, 6.174963], [5.666847, 3.035318, 14.408247], [5.666847, 3.035318, 22.641531], [1.130613, 1.603709, 24.33352], [1.213529, 1.527949, 32.858506], [1.296445, 1.452189, 41.383492], [4.242389, 1.114516, 25.223071], [4.325305, 1.038756, 33.748057], [4.408221, 0.962996, 42.273043], [4.22166, 1.133456, 0.450293], [1.600069, 4.648604, 24.322485], [1.682985, 4.572844, 32.847471], [1.765901, 4.497084, 41.372457], [4.711845, 4.15941, 25.212035], [4.794761, 4.08365, 33.737021], [4.877677, 4.00789, 42.262007], [4.691116, 4.17835, 0.439257], [0.714893, 0.20983, 26.796997], [0.797809, 0.13407, 35.321983], [0.880725, 0.05831, 43.846969], [2.266521, 3.124762, 26.891451], [2.349437, 3.049002, 35.416437], [2.432353, 2.973242, 43.941423], [1.199714, 1.702723, 29.701608], [1.28263, 1.626963, 38.226594], [1.365546, 1.551203, 46.75158], [4.094787, 1.078551, 28.36192], [4.177703, 1.002791, 36.886906], [4.260619, 0.927031, 45.411892], [1.830587, 4.608809, 29.708622], [1.913503, 4.533049, 38.233608], [1.996419, 4.457289, 46.758594], [4.72566, 3.984637, 28.368934], [4.808576, 3.908877, 36.89392], [4.891492, 3.833117, 45.418906], [5.127565, 5.553289, 22.748559], [5.210481, 5.477529, 31.273545], [5.293397, 5.401769, 39.798531], [5.376313, 5.326009, 48.323517], [3.658853, 2.562598, 31.179091], [3.741769, 2.486838, 39.704077], [3.824685, 2.411078, 48.229063], [5.821729, -0.01894, 24.772778], [5.904645, -0.0947, 33.297764], [5.987561, -0.17046, 41.82275], [2.921229, 2.88156, 24.772778], [3.004145, 2.8058, 33.297764], [3.087061, 2.73004, 41.82275], [2.9005, 2.9005, 0.0], [5.863187, -0.05682, 29.035271], [5.946103, -0.13258, 37.560257], [6.029019, -0.20834, 46.085243], [2.962687, 2.84368, 29.035271], [3.045603, 2.76792, 37.560257], [3.128519, 2.69216, 46.085243], [3.052128, 5.528128, 26.801421], [3.135044, 5.452368, 35.326407], [3.21796, 5.376608, 43.851393], [5.768645, 2.584947, 26.778001], [5.851561, 2.509187, 35.302987], [5.934477, 2.433427, 43.827973], [2.79033, 0.234992, 22.744134], [2.873246, 0.159232, 31.26912], [2.956162, 0.083472, 39.794106], [3.039078, 0.007712, 48.319092], [5.957729, 3.102412, 31.29254], [0.239645, 3.026652, 39.817526], [0.322561, 2.950892, 48.342512]]}, "structure_after_relaxing_A": {"symbols": ["O", "O", "O", "O", "O", "O", "O", "O", "O", "O", "O", "O", "O", "O", "O", "O", "O", "O", "O", "O", "O", "O", "O", "O", "O", "O", "O", "O", "O", "O", "O", "O", "O", "Sn", "Sn", "Sn", "Sn", "Sn", "Sn", "Sn", "Sn", "Sn", "Sn", "Sn", "Ba", "Ba", "Ba", "Pb", "Pb", "Pb", "Ba", "Ba", "Pb", "Pb", "Pb", "O", "O", "O", "O", "O", "O", "O", "O", "O", "O", "O", "O", "O", "O", "O", "O", "O", "O", "O", "O", "O", "O", "O", "O", "O", "O", "O", "O", "O", "O", "O", "O", "O", "O", "O", "O", "O", "O", "O", "Ga", "Ga", "Ga", "Y", "Y", "Y", "Y", "Y", "Y", "Y", "Y", "Y", "Y", "La", "La", "La", "La", "La", "La", "La", "La", "La", "La", "La", "La", "La"], "cell": [[5.801, 0.0, 0.0], [0.0, 5.801, 0.0], [0.269477, -0.24622, 50.347736]], "positions": [[1.397686, 1.358836, 49.830916], [1.346088, 1.554399, 8.070616], [1.395539, 1.485711, 16.263789], [4.250444, 1.349955, 8.234049], [4.292641, 1.392181, 16.556122], [1.860958, 4.413787, 49.844356], [1.550556, 4.451045, 8.232518], [1.499175, 4.395277, 16.394158], [4.454912, 4.246601, 8.395951], [4.422465, 4.255374, 16.66169], [0.202419, -0.139061, 2.052114], [0.1122, 0.228698, 10.291605], [0.214811, 0.135594, 18.550268], [2.64166, 2.917317, 2.156162], [2.671036, 2.789172, 10.291605], [2.579453, 2.847812, 18.543975], [1.474653, 1.39899, 4.345695], [1.346088, 1.554399, 12.512593], [1.385887, 1.518196, 20.932582], [4.316631, 1.418742, 4.077106], [4.250444, 1.349955, 12.34916], [4.1964, 1.273893, 20.408574], [1.394871, 4.323903, 4.28097], [1.550556, 4.451045, 12.350691], [1.689257, 4.560645, 20.889117], [4.37781, 4.319623, 3.961888], [4.454912, 4.246601, 12.187258], [4.533901, 4.180143, 20.243905], [5.64027, 5.582368, 6.196113], [5.6888, 5.572302, 14.408247], [3.145465, 3.006145, 6.189445], [3.129964, 3.011828, 14.408247], [3.298885, 2.78399, 22.5656], [-0.08173, 0.015358, -0.082928], [5.801, 0.0, 8.233284], [5.807425, -0.009463, 16.485694], [2.9005, 2.9005, 8.233284], [2.865283, 2.891693, 16.473272], [5.80073, 0.040616, 4.139494], [5.801, 0.0, 12.349926], [5.784159, -0.009952, 20.635574], [2.85994, 2.893586, 4.158512], [2.9005, 2.9005, 12.349926], [2.939831, 2.905784, 20.577876], [2.887604, 5.79869, 2.150508], [2.932734, -0.032411, 10.291605], [2.906634, -0.047002, 18.521307], [-0.037857, 3.145867, 2.20392], [0.134153, 2.765682, 10.291605], [-0.028821, 2.79328, 18.478124], [2.881986, 0.021086, 6.201554], [2.868266, 0.032411, 14.408247], [5.696507, 3.069685, 6.203106], [5.666847, 3.035318, 14.408247], [5.848048, 3.048309, 22.751395], [1.190028, 1.589175, 24.360874], [1.213529, 1.527949, 32.858506], [1.291518, 1.451605, 41.366675], [4.274134, 1.133346, 25.085621], [4.325305, 1.038756, 33.748057], [4.397227, 0.954997, 42.245527], [4.015207, 1.027589, 0.102754], [1.724516, 4.749352, 24.326329], [1.682985, 4.572844, 32.847471], [1.764289, 4.492481, 41.355129], [4.758867, 4.201467, 25.119302], [4.794761, 4.08365, 33.737021], [4.871679, 3.999997, 42.235847], [4.767846, 4.035026, 0.197386], [0.724797, 0.221948, 26.77422], [0.797809, 0.13407, 35.321983], [0.869873, 0.043063, 43.784564], [2.268915, 3.156741, 26.847276], [2.349437, 3.049002, 35.416437], [2.41819, 2.968885, 43.902942], [1.222393, 1.697986, 29.692628], [1.28263, 1.626963, 38.226594], [1.364388, 1.529455, 46.675399], [4.123929, 1.125918, 28.274227], [4.177703, 1.002791, 36.886906], [4.251011, 0.907991, 45.380478], [1.806472, 4.598288, 29.713695], [1.913503, 4.533049, 38.233608], [1.989701, 4.444988, 46.682137], [4.709462, 4.022901, 28.294616], [4.808576, 3.908877, 36.89392], [4.889624, 3.814662, 45.36485], [5.304757, 5.683425, 22.638451], [5.19855, 5.478659, 31.251766], [5.293397, 5.401769, 39.798531], [5.409351, 5.32618, 48.19959], [3.663148, 2.568093, 31.160903], [3.741769, 2.486838, 39.704077], [3.797548, 2.440618, 48.159143], [5.918638, -0.010972, 24.769862], [5.904645, -0.0947, 33.297764], [5.982108, -0.175095, 41.794315], [2.914259, 2.907866, 24.722329], [3.004145, 2.8058, 33.297764], [3.082836, 2.726023, 41.80101], [2.915425, 2.922226, -0.009027], [5.862655, -0.041895, 29.00256], [5.946103, -0.13258, 37.560257], [6.043952, -0.229751, 45.989459], [2.968224, 2.863257, 28.999185], [3.045603, 2.76792, 37.560257], [3.121627, 2.689715, 46.031862], [3.077293, 5.561191, 26.710384], [3.135044, 5.452368, 35.326407], [3.214873, 5.365638, 43.814706], [5.77342, 2.608178, 26.712801], [5.851561, 2.509187, 35.302987], [5.932227, 2.424036, 43.783955], [2.880676, 0.192609, 22.663496], [2.861324, 0.165618, 31.257636], [2.956162, 0.083472, 39.794106], [3.048886, 0.034064, 48.23499], [5.965918, 3.109419, 31.278548], [0.239645, 3.026652, 39.817526], [0.301174, 2.91114, 48.254685]]}}, "run_times": ["r²SCAN relaxation of a strained layer in the DFT code, 4 runs (20 atoms): 36 to 91 s each on 16 vCPUs (AMD EPYC, Intel Xeon).", "r²SCAN bands and permittivity of a strained layer in the DFT code, 2 runs (20 atoms): 166 to 182 s each on 16 vCPUs (Intel Xeon).", "r²SCAN, HSE06, dielectric-dependent hybrid and spin–orbit levels of a strained layer in the DFT code, 2 runs (20 atoms): 121 to 419 s each on 16 vCPUs (AMD EPYC, Intel Xeon).", "r²SCAN relaxation of the superlattice (120 atoms): 238 s on 16 vCPUs (AMD EPYC)."]}